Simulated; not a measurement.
{"formula": "NaSi3BO8", "space_group": "P-1", "property": "relaxed structure and ground state", "method": {"name": "SCAN", "program": "VASP 6.6.1", "in_general": "The crystal is relaxed with density functional theory in VASP, a plane-wave PAW code, using SCAN, a meta-GGA functional, with spin. DFT starts from a learned potential's guess (PET-MAD or PET-OMat) where that lies near the starting structure, and from the starting structure too where the guess goes far. A few collinear magnetic orders are tried wherever a moment survives, and the relaxation keeps the starting symmetry unless such an order lowers it. All this is at 0 K, for perfectly ordered crystals, without zero-point energy, spin–orbit coupling, a Hubbard U or long-range dispersion forces. VASP gives the energies, forces and stresses, and our own optimiser moves the atoms and the cell, with the stress corrected for the finite cutoff."}, "values": {"volume_Å3_per_atom": 11.21, "density_g_per_cm3": 2.8, "formation_energy_eV_per_atom": -2.883, "band_gap_eV": 5.99, "least_direct_gap_eV": 6.1, "magnetic_order": "none"}, "structure": {"cell": {"a": 6.805, "b": 7.168, "c": 7.418, "alpha": 115.46, "beta": 100.65, "gamma": 107.05}, "sites": [["Na", "2i", 0.131, 0.2637, 0.2471], ["Si", "2i", 0.2095, 0.8166, 0.1962], ["Si", "2i", 0.3189, 0.8022, 0.6009], ["Si", "2i", 0.3535, 0.5455, 0.8181], ["B", "2i", 0.2214, 0.1725, 0.8528], ["O", "2i", 0.0032, 0.1421, 0.8732], ["O", "2i", 0.2022, 0.7088, 0.3492], ["O", "2i", 0.2123, 0.9417, 0.7513], ["O", "2i", 0.2348, 0.6501, 0.9815], ["O", "2i", 0.2705, 0.2776, 0.7288], ["O", "2i", 0.2741, 0.569, 0.6084], ["O", "2i", 0.3829, 0.3124, 0.0747], ["O", "2i", 0.4183, 0.0629, 0.3261]], "relaxed_in": "SCAN", "starting_structure": "a measured one from the Crystallography Open Database", "before_relaxation": {"space_group": "P-1", "cell": {"a": 6.808, "b": 7.206, "c": 7.439, "alpha": 115.3, "beta": 100.71, "gamma": 106.94}, "sites": [["Na", "2i", 0.133, 0.2657, 0.2507], ["Si", "2i", 0.2097, 0.8155, 0.1962], ["Si", "2i", 0.3203, 0.8046, 0.601], ["Si", "2i", 0.3544, 0.5492, 0.8202], ["B", "2i", 0.2215, 0.1737, 0.8505], ["O", "2i", 0.0037, 0.144, 0.8714], ["O", "2i", 0.206, 0.7088, 0.3492], ["O", "2i", 0.2116, 0.9438, 0.746], ["O", "2i", 0.2336, 0.651, 0.9812], ["O", "2i", 0.2733, 0.2833, 0.7303], ["O", "2i", 0.2757, 0.5744, 0.6118], ["O", "2i", 0.3829, 0.309, 0.0718], ["O", "2i", 0.4171, 0.0601, 0.3241]]}}, "measured": ["Measured at an unlisted temperature: a = 6.808 Å, b = 7.206 Å, c = 7.439 Å, α = 115.30°, β = 100.71° and γ = 106.94° (Fleet, American Mineralogist 77, 76, 1992; COD 9001401). The relaxed volume is 1.1% smaller. In the measured cell, the relaxed fractional coordinates put every atom within 0.05 Å of its measured place."], "notes_on_the_results": {"notes": ["Relaxed NaSi₃BO₈: space group P-1, 26 atoms in the primitive cell, 11.21 Å³ per atom, 2.80 g/cm³", "Neighbours: Na has 7 O (5 at 2.35 to 2.45 and 2 at 2.81 to 2.86 Å) [1 more O at 3.11 Å]. Si1, Si2 and Si3 have 4 O at 1.59 to 1.65 Å [SiO₄ tetrahedron, angles 103 to 115°]. B has 4 O (1 at 1.44, 1 at 1.47 and 2 at 1.48 Å). O1 has 1 B at 1.48 Å, 1 Si at 1.60 Å (B–O–Si 142°) and 2 Na at 2.41 and 2.45 Å. O2 and O8 have 2 Si at 1.61 to 1.62 Å (136 to 146° apart) and 1 Na at 2.81 to 2.86 Å. O3 and O7 have 1 B at 1.47 to 1.48 Å, 1 Si at 1.59 to 1.61 Å (B–O–Si 135 to 139°) and 1 Na at 2.35 to 2.37 Å. O4 has 2 Si at 1.61 and 1.62 Å (159° apart). O5 has 1 B at 1.44 Å and 1 Si at 1.61 Å (B–O–Si 124°). O6 has 2 Si at 1.64 and 1.65 Å (128° apart) and 1 Na at 2.38 Å. The shortest Na–B distance is 2.94 Å, Si–Si 2.95 Å, Na–Si 3.25 Å and Na–Na 3.55 Å.", "Formation energy: −2.883 eV per atom, from bcc Na (space group Im-3m), Si (space group Fd-3m), α-rhombohedral B (space group R-3m) and O₂ molecules.", "Magnetism: no moments survive from a start with parallel spins.", "Band gap (SCAN): 5.99 eV, indirect, from the zone-boundary point k = (0.5, −0.5, 0) to Γ. The least direct gap is 6.10 eV, at Γ. Here k is in the reciprocal axes of the conventional cell."]}, "run_times": {"this_calculation": ["The learned potential PET-MAD, first guess at the structure, which DFT may not use (26 atoms): 19 s on 4 vCPUs (Intel Xeon).", "VASP, SCAN single point, 2 runs (26 atoms): 4.3 min (3×3×3 k-mesh, spin-polarised, light settings) and 5.8 min (80 k-points) on 16 vCPUs.", "The learned potential PET-OMat, finite-difference Hessian to precondition DFT's relaxation (26 atoms): 16 s on 4 vCPUs (AMD EPYC).", "VASP, SCAN relaxation (26 atoms, 3×3×3 k-mesh, 4 steps): 9.2 min on 16 vCPUs (AMD EPYC).", "VASP, SCAN single point with band energies (26 atoms, 36 k-points, bands at 184 k-points): 25 min on 16 vCPUs (AMD EPYC).", "Together these used 12 vCPU-hours."]}}